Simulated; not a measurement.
{"formula": "Ag2SnSiS4", "space_group": "Pmn2_1", "property": "dielectric response", "method": {"name": "r²SCAN perturbation theory, at 0 K", "program": "dft", "known_error": "In our tests against measurements, in r²SCAN, electronic permittivities over 5, in transition metals' compounds, were typically 16% too high (12 crystals), and static ones under 20 in those compounds were 13% off (10, mostly measured at room temperature)."}, "notes": ["The indices and the reflectance, at normal incidence, hold well below the gap and above the vibrations, and the polarisability is by Clausius and Mossotti's relation. A single permittivity is a mean over directions, and the single index and the reflectance follow from the mean electronic permittivity. The principal indices are listed lowest first, and the birefringence is their spread.", "Tensors have x along a and y in the plane of a and b, and a Born tensor is that of the atom at its site's listed position, with a row for each direction of the field. An element's sites are numbered in the structure's order.", "The listed frequencies are harmonic, at Γ and transverse, with each degenerate set given once. Stability away from Γ wasn't calculated.", "The static permittivity is for a cell that keeps its shape, so it leaves out any part from a piezoelectric strain.", "The values leave out spin–orbit coupling.", "The remaining notes are on the crystal's structure and ground state.", "r²SCAN puts Cu's and Ag's filled d levels too high, so such a compound's gap is typically 0.6 to 1.1 eV too narrow, and can close."], "caution": "Some of these results are doubtful; see the notes after them.", "structure": {"cell": {"a": 9.064, "b": 6.502, "c": 6.184}, "sites": [["Ag", "4b", 0.2521, 0.2034, 0], ["Sn", "2a", 0, 0.2665, 0.4628], ["Si", "2a", 0, 0.6645, 1.0016], ["S", "2a", 0, 0.3521, 0.8879], ["S", "2a", 0, 0.6562, 0.3525], ["S", "4b", 0.1954, 0.8149, 0.9045]], "relaxed_in": "r²SCAN", "starting_structure": "a calculated one from the Alexandria database"}, "values": {"static_permittivity": 16.2, "electronic_permittivity": 7.19, "ionic_permittivity": 9.01, "refractive_index": 2.68, "principal_refractive_indices": [2.486, 2.616, 2.922], "birefringence": 0.436, "reflectance_below_the_gap": 0.209, "electronic_polarisability_Å3_per_formula_unit": 29.3, "static_permittivity_tensor": [[27.3, 0, 0], [0, 9.55, 0], [0, 0, 11.7]], "electronic_permittivity_tensor": [[8.54, 0, 0], [0, 6.18, 0], [0, 0, 6.84]], "born_charges_e": [{"site": "Ag", "mean": 1.04, "tensor": [[1.01, 0.11, 0.13], [0.1, 1.09, -0.05], [0.15, -0.01, 1.02]]}, {"site": "Sn", "mean": 3.43, "tensor": [[4.85, 0, 0], [0, 2.35, 0.01], [0, -0.25, 3.08]]}, {"site": "Si", "mean": 3.19, "tensor": [[3.9, 0, 0], [0, 2.67, -0.4], [0, 0.31, 3.0]]}, {"site": "S1", "mean": -1.99, "tensor": [[-1.18, 0, 0], [0, -2.09, -0.69], [0, -1.1, -2.7]]}, {"site": "S2", "mean": -1.95, "tensor": [[-1.06, 0, 0], [0, -2.16, 0.54], [0, 0.47, -2.62]]}, {"site": "S3", "mean": -2.38, "tensor": [[-4.27, -0.73, 0.41], [-0.6, -1.47, 0.22], [0.36, 0.06, -1.4]]}], "infrared_active_frequencies_cm-1": [40, 45, 47, 49, 51, 56, 62, 65, 70, 83, 90, 104, 123, 133, 143, 163, 184, 200, 208, 209, 222, 226, 246, 252, 258, 262, 277, 277, 389, 389, 465, 474, 496, 504, 513], "permittivity_that_each_adds": [0.01, 0.0, 0.0, 0.06, 0.0, 0.09, 0.3, 0.01, 0.12, 0.03, 0.12, 5.41, 0.49, 0.0, 0.87, 0.02, 0.08, 0.03, 0.0, 0.06, 0.02, 0.01, 0.0, 0.0, 0.22, 0.0, 0.13, 0.01, 0.01, 0.0, 0.27, 0.0, 0.0, 0.47, 0.18], "other_optical_frequencies_cm-1": [34, 46, 53, 67, 102, 170, 207, 226, 270, 523], "highest_polar_longitudinal_frequency_cm-1": 547}, "ground_state": {"method": "r²SCAN", "program": "dft", "energy_above_hull_meV_per_atom": 11, "magnetic_order": "none"}, "notes_on_the_results": {"notes": ["The k-mesh may be coarse for the vibrations. It wasn't refined further, since a small error in their forces would change the static permittivity by under 4%.", "Of the 9.01 that the ions add to the mean permittivity, 5.41 comes from the vibration at 104 cm⁻¹ (kinetic energy 61% S and 31% Sn) and 0.87 from that at 143 cm⁻¹ (52% S, 19% Ag, 16% Si and 13% Sn). The lowest vibration that adds 0.1 or more is at 62 cm⁻¹ (86% Ag), and adds 0.30. The polar vibrations' mean frequency, weighted by what each adds and taken over inverse squares, is 110 cm⁻¹.", "The lowest optical vibration's kinetic energy is 86% Ag and 14% S, and the highest one's 66% Si and 34% S."]}, "run_times": {"this_property": ["r²SCAN DFPT Γ-point phonons, permittivity and Born charges with their ground state (16 atoms, 54 k-points, 180-point k-mesh for the density and further k-points of its own for the field's response): 1.7 min on 16 vCPUs (AMD EPYC)."]}}